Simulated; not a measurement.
{"formula": "Li6BiSb", "space_group": "R-3m", "property": "band gap", "method": {"name": "HSE06, without phonons or spin–orbit coupling, but for the values that name the coupling", "program": "dft", "known_error": "In our tests on 56 compounds of Tl, Pb or Bi, HSE06 without spin–orbit coupling missed the measured gap by 0.5 eV on average, and was usually too wide."}, "notes": ["The change that spin–orbit coupling makes to the gap is from HSE06 made self-consistent with it.", "The gap with the coupling is the one to compare with measurement.", "In our tests on 16 gaps under 4 eV, HSE06 with the coupling was 0.2 eV narrower than measured on average, and it can be 1 eV narrower in an ionic crystal.", "Coordinates of k are in the reciprocal axes of the conventional cell."], "values": {"band_gap_eV": 0.95, "gap_type": "indirect", "valence_top_at": "Γ", "conduction_bottom_at": "zone-boundary point k = (0, 0.5, 1)", "least_direct_gap_eV": 1.69, "least_direct_gap_at": "zone-boundary point k = (0, 0.5, 1)", "band_gap_with_spin_orbit_eV": 0.41, "least_direct_gap_with_spin_orbit_eV": 1.3}, "structure": {"cell": {"a": 4.682, "c": 22.943}, "sites": [["Li", "6c", 0, 0, 0.1263], ["Li", "6c", 0, 0, 0.2501], ["Li", "6c", 0, 0, 0.3763], ["Bi", "3a", 0, 0, 0], ["Sb", "3b", 0, 0, 0.5]], "relaxed_in": "r²SCAN", "starting_structure": "a calculated one from the Alexandria database"}, "ground_state": {"method": "r²SCAN", "program": "dft", "energy_above_hull_meV_per_atom": 10, "band_gap_eV": 0.88, "band_gap_with_spin_orbit_eV": 0.39, "magnetic_order": "none"}, "run_times": {"this_property": ["HSE06 single point with band energies (8 atoms, 108 k-points, bands at 3 k-points): 8 s on 16 vCPUs (AMD EPYC).", "HSE06 single point (8 atoms, 36 k-points): 8 s on 16 vCPUs (Intel Xeon).", "HSE06+SOC single point (8 atoms, 36 k-points): 29 s on 16 vCPUs (Intel Xeon).", "Together these used 12 vCPU-minutes."]}}